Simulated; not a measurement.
{"formula": "Y3NiN", "space_group": "Cmcm", "property": "relaxed structure and formation energy", "method": {"name": "r²SCAN", "program": "dft", "known_error": "On magnetic metals in our tests, it missed measured formation enthalpies by 0.08 eV per atom and volumes by 2% on average. Its competing phases and elements may have used any of our builds. Put on one zero, their energies agreed within 0.13 meV per atom in nine of ten, but about one magnetic run in fifty ended in another state."}, "notes": ["A learned potential took the relaxation's first steps, and DFT finished it. No distortion of lower symmetry was looked for, except any that an order of spins or orbitals brings, so the crystal may be unstable against one.", "In our tests the cohesive energies of 22 transition metals missed by 0.4 eV per atom on average, and a compound carries its elements' errors in proportion.", "The states at the Fermi level are averaged over about 0.1 eV.", "A label such as Y1 counts that element's sites, in the structure's order."], "values": {"formation_energy_eV_per_atom": -0.841, "cohesive_energy_eV_per_atom": 5.2, "band_gap_eV": 0.0, "states_at_fermi_level_per_eV_per_atom": 0.61, "unenhanced_sommerfeld_coefficient_mJ_per_K2_per_mol_of_atoms": 1.44, "density_g_per_cm3": 5.61, "volume_Å3_per_atom": 20.08, "magnetic_order": "antiferromagnetic", "kind_of_order_is_decided_in_this_method": false, "net_moment_μB_per_formula_unit": 0.0, "dimensions_of_bonding": 3, "is_polar": false, "nearest_neighbours_Å": {"Y–N": 2.44, "Y–Ni": 2.79}, "neighbours": {"Y1": "2 N at 2.47 Å (139° apart), 2 Ni at 2.79 Å and 10 Y (4 at 3.46, 4 at 3.48 and 2 at 3.55 Å)", "Y2": "2 N at 2.44 Å (93° apart), 3 Ni (2 at 2.91 and 1 at 3.25 Å) and 10 Y at 3.35 to 3.67 Å", "Ni": "8 Y (2 at 2.79, 4 at 2.91 and 2 at 3.25 Å)", "N": "6 Y (4 at 2.44 and 2 at 2.47 Å) [NY₆ octahedron, angles 87 to 93°]"}, "shortest_distances_of_other_pairs_Å": {"Ni–Ni": 3.55}, "energy_above_hull_meV_per_atom": null}, "structure": {"cell": {"a": 3.549, "b": 12.226, "c": 9.258}, "sites": [["Y", "4c", 0, 0.0701, 0.25], ["Y", "8f", 0, 0.3718, 0.0647], ["Ni", "4c", 0, 0.7463, 0.25], ["N", "4a", 0, 0, 0]], "relaxed_in": "r²SCAN", "before_relaxation": {"source": "a calculated one from the Alexandria database", "space_group": "Cmcm", "cell": {"a": 3.564, "b": 12.232, "c": 9.274}, "sites": [["Y", "4c", 0, 0.068, 0.25], ["Y", "8f", 0, 0.371, 0.0639], ["Ni", "4c", 0, 0.7467, 0.25], ["N", "4a", 0, 0, 0]]}}, "notes_on_the_results": {"notes": ["The energy above the hull has no value, since the competing phases weren't searched for spins that no one atom holds, which could lower them too. Nor were the elements, so the formation energy may be too low. The crystal's state without spin lies at least 108 meV per atom above the hull, by our list of measured and predicted phases in the same method, and perhaps much more.", "The formation energy is relative to hcp Y (ferromagnetic in r²SCAN, unlike the real metal; the moments lower that metal by about 40 meV per Y atom), ferromagnetic fcc Ni and N₂ molecules.", "The magnetic order is undecided, since the lowest states are too close to rank with confidence. The spin density's absolute value adds up to 1.32 μB per formula unit, and the moments within atomic spheres, without their signs, to 0.33. Before it's relaxed, this state lies 8.3 meV per atom below the one without spin. Another pattern of the spins is too close in energy to rank, so the pattern is in doubt, and with it the bands near the Fermi level. DFT often gives a metal weak moments that the real one lacks, so this one's may not be real.", "The lowest ferrimagnetic state lies 1.2 meV per atom above this one, with the full k-points and before either is relaxed."]}, "run_times": {"relaxation_and_ground_state": ["The learned potential PET-OMat, first guess at the structure, which DFT may not use (10 atoms): 9 s on 4 vCPUs (AMD EPYC).", "r²SCAN single point, 5 runs (10 atoms): from 10 s (160 k-points, light settings) to 49 s (432 k-points) on 4 vCPUs, summing to 2.3 min.", "r²SCAN relaxation, 2 runs (10 atoms): 18 s (432 k-points, 7 steps) and 30 s (192 k-points, spin-polarised, 6 steps) on 16 vCPUs (AMD EPYC).", "r²SCAN single point, 20 runs: from 21 s (10 atoms, 432 k-points) to 5.7 min (20 atoms, 48 k-points, spin-polarised, light settings) on 4 vCPUs (Intel Xeon), summing to 38 min.", "r²SCAN relaxation (20 atoms, 96 k-points, spin-polarised, 5 steps): 2.2 min on 4 vCPUs (Intel Xeon).", "r²SCAN single point with band energies (20 atoms, 216 k-points, bands at 132 k-points, spin-polarised): 77 s on 16 vCPUs (Intel Xeon).", "Together these used 3.4 vCPU-hours."]}}